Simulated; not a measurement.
{"formula": "CaNiRuB2", "space_group": "I-4m2", "property": "Mössbauer parameters", "of": {"nucleus": "99Ru"}, "method": {"name": "r²SCAN", "program": "dft", "known_error": "In our tests its isomer shifts missed 11 measured ones by 0.06 mm/s on average, of a range of 1.9."}, "notes": ["The parameters are for atoms at rest. Velocities are for the γ ray of 89.4 keV. The coupling is eQVzz, for the excited level's tabulated quadrupole moment Q of +231 mb (Stone, IAEA, INDC(NDS)-0833, 2021).", "The isomer shift is against Ru metal, from the density at the nucleus by a straight line that is fitted to the measured shifts of 11 sites. Four of those are complex ions, which we calculated in salts of our own choice. We haven't compared this nucleus's calculated couplings with measured ones."], "values": {"sites": {"Ru": {"isomer_shift_mm_per_s": 0.03, "quadrupole_coupling_mm_per_s": 0.72, "Vzz_1e21_V_per_m2": 9.33, "asymmetry": 0, "Vzz_axis": "along c"}}}, "structure": {"cell": {"a": 3.706, "c": 9.982}, "sites": [["Ca", "2a", 0, 0, 0], ["Ni", "2c", 0, 0.5, 0.25], ["Ru", "2d", 0, 0.5, 0.75], ["B", "4e", 0, 0, 0.3361]], "relaxed_in": "r²SCAN", "starting_structure": "a calculated one from the Alexandria database"}, "ground_state": {"method": "r²SCAN", "program": "dft", "energy_above_hull_meV_per_atom": 0, "magnetic_order": "none"}, "notes_on_the_results": {"notes": ["By Löwdin's projections, Ru's d orbitals hold 7.29 electrons, and dxy + dx²−y² − (dxz + dyz)/2 − dz² is −0.19, with z along the axis of Vzz. These counts move charge from anions to cations, so they compare only between sites with like neighbours, and to about 0.03 electron. A positive imbalance makes Vzz more positive, but uneven p orbitals, which aren't counted, often outweigh it."]}, "run_times": {"this_property": ["r²SCAN single point with electric field gradients (5 atoms, 6,561 k-points): 16 s on 16 vCPUs (AMD EPYC).", "r²SCAN single point with electric field gradients (5 atoms, 3,087 k-points): 15 s on 4 vCPUs (AMD EPYC).", "r²SCAN single point (5 atoms, 1,600 k-points): 12 s on 4 vCPUs (AMD EPYC).", "Together these used 6.1 vCPU-minutes."]}}